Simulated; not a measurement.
{"formula": "Ti2AgN", "space_group": "Cmcm", "property": "optical response and colour of a metal", "method": {"name": "r²SCAN", "program": "dft", "known_error": "In our tests on 21 metals, its reflectance near 633 nm missed the measured one by 4 percentage points in the median, but by 19 to 28 in copper, TiN and AuAl₂, and in an earlier test by 38 in VN."}, "notes": ["The spectrum is that of independent particles, without local fields or spin–orbit coupling. The free electrons' damping isn't calculated, but taken as 0.1 eV. The transitions between bands are smeared by 0.1 eV, and their lifetimes, which would smooth peaks and dips, are left out.", "A reflectance is a flat surface's at normal incidence, and the colour is that of its mirror reflection in daylight. They and ε are means over polarisations. The film is free-standing and has that mean ε, and the sunlight is AM1.5G. The sphere is far smaller than the wavelength, and a value for a range is a mean over photon energy.", "r²SCAN puts the filled d bands of Ag too high, so any transitions from them begin too low, in a true metal by some tenths of an eV.", "The lowest plasmon is taken as the first energy at which ε₁ rises through zero with an ε₂ under 2, or under 5 if that zero is sharp. The strongest peak of energy loss can lie far higher. Over 8 eV ε₁ often grazes zero, so the plasmon can be many eV wide, and another zero could have counted. Its energy hasn't been tested against measurement."], "values": {"unscreened_plasma_energy_of_free_electrons_eV": 2.7, "least_unscreened_plasma_energy_over_polarisations_eV": 1.95, "polarisation_of_plasmon_and_onset": "along c", "lowest_plasmon_eV": 12.39, "interband_onset_eV": null, "reflectance_percent": {"450 nm": 50, "550 nm": 53, "633 nm": 55, "650 nm": 56}, "permittivity_at_633_nm": {"ε1": -2.4, "ε2": 19}, "interband_ε2": {"0.5 eV": 67, "0.75 eV": 47, "1 eV": 38, "1.25 eV": 33, "1.5 eV": 29, "2 eV": 18, "3 eV": 11, "5 eV": 8.1}, "plasmonic_quality_−ε1/ε2_at_633_nm": 0.13, "colour_CIELAB": {"L*": 78, "a*": -1, "b*": 3, "C*": 3}, "sunlight_absorbed_by_an_opaque_piece_percent": 42, "daylight_through_a_10_nm_film_percent": 26, "width_of_hyperbolic_range_eV": 0.0, "absorption_of_a_small_sphere_in_water_um2_per_um3": {"400 to 700 nm": 18, "700 to 1350 nm": 4.7}, "mean_interband_ε2_from_800_to_2500_nm": 40}, "structure": {"cell": {"a": 2.996, "b": 16.883, "c": 4.25}, "sites": [["Ti", "4c", 0, 0.1189, 0.25], ["Ti", "4c", 0, 0.2856, 0.25], ["Ag", "4c", 0, 0.4527, 0.25], ["N", "4c", 0, 0.7007, 0.25]], "relaxed_in": "r²SCAN", "starting_structure": "a calculated one from the Open Quantum Materials Database"}, "ground_state": {"method": "r²SCAN", "program": "dft", "energy_above_hull_meV_per_atom": 65, "magnetic_order": "none"}, "notes_on_the_results": {"notes": ["The free electrons' plasma energy is 2.70 eV (2.7 along a, 2.0 along b and 3.3 along c). The plasmon is given for light polarised along c, where the crystal conducts best. That polarisation's ε₁ first rises through zero at 1.23 eV, but with an ε₂ of 26 that is too damped to count as a plasmon. The lowest zero that is sharp, or has little loss, is the plasmon at 12.39 eV.", "For light polarised along c, the ε₂ of the transitions between bands is already over 1 at 0.3 eV, the lowest energy that is looked at, so no onset is given. A clear window, in which it stays under 1 just above the plasmon, is looked for only where the plasmon lies under 5 eV.", "At 633 nm, depending on the polarisation, it reflects 56% along a, 59% along b and 50% along c, a contrast of 9 points.", "The absorption of a small sphere of it in water has no strong, clear peak between 0.5 and 5 eV, but rises to 49 μm² per μm³ by 5 eV. The sphere's plasmon needs ε₁ near −3.5 and a small ε₂.", "From 3.88 eV to 4.89 eV, ε₁ is negative for one polarisation and positive for another, and that is the widest of several such stretches. But to count as hyperbolic it has to be larger in size than ε₂ in both, and no such range is 0.05 eV wide. Within that stretch it comes nearest at 4.30 eV, where ε is 0.95 + 7.4i along a, 2.3 + 6.8i along b and −2.3 + 7.1i along c."]}, "run_times": {"this_property": ["r²SCAN single point with independent-particle optics (8 atoms, 560 k-points, 280-point k-mesh for the optics, 105 bands, k·p interpolation between the k-points): 83 s on 4 vCPUs (Intel Xeon)."]}}